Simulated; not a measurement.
{"fragment": "Hf(HN(CH3)2)N", "formula": "HfC2H7N2", "face": "HfN(100)", "about": "Part of a network of reactions for the thermal atomic layer deposition of HfN on itself. The slab was cut from the crystal at rev-vdW-DF2's lattice (a = 4.529 Å), and is 6.9 Å thick, with its lowest 50% of atoms held and Hf and N outermost. In rev-vdW-DF2 it had the lowest surface energy of 6 endings with the film's own formula, of 6 low-index faces that aren't polar, each in its smallest cell. In rev-vdW-DF2's tests of this slab with Cl, CO and an adatom, a finer k-mesh than the energies' moved an energy of adsorption by up to 0.02 eV (1.1%), a wider cell (where the site was the same) by 0.01 eV (0.6%), and more held layers by 0.07 eV (3.0%), where the percentages are of those energies' mean size. Its low work function can bring the program's warning of density in the vacuum, but 7.5 Å more vacuum moved the energies of NH₃, NH₂ and Br by at most 0.001 eV (0.1% of their binding). Vibrations are taken on a rigid slab, so by the reduced mass the stretch of a bond to one of its N, other than H's, can be a quarter or more too low.", "method": "Plane-wave PAW DFT. rev-vdW-DF2 made the structures and vibrations, from starts that learned potentials proposed, and r²SCAN+rVV10, optB88-vdW and RPBE are single points on those structures. optB88-vdW is close kin to rev-vdW-DF2, so their agreement shows little, and RPBE has no dispersion, so it binds large fragments too weakly. A star marks what is adsorbed. Each fragment is alone in its cell on a clean face, where a film that grows is crowded and rough. Energies are electronic, with no zero-point energy unless they say so. The slab is Hf40N40, with its lowest 40 atoms held, in a cell of 1.03 nm² by 27.5 Å, with a dipole correction. Its k-mesh is 2×2 shifted for structures and 3×3 for energies, which are extrapolated from a Gaussian smearing of 0.2 eV. Each energy had a search for lower electronic states. rev-vdW-DF2's also tested for a magnet, and the other methods have spin only where it found one. Free molecules and solids were relaxed in rev-vdW-DF2 too, in cells and meshes of their own, and each method has one cutoff for them and the slab. Atoms count as bonded within 1.22 times the sum of their covalent radii plus 0.1 Å, and hollows of different stacking aren't told apart. Wavenumbers are with the slab held still, so by the reduced mass the stretch of a bond to one of its atoms is too low, by up to about half where that atom is much the lighter.", "search": "The learned potential PET-MAD relaxed 112 starts, which were made by docking it at random sites. It then tried 96 changes to the lowest. Another learned potential relaxed 144 more starts. DFT relaxed 5 of the proposed structures.", "known_errors": ["Against 9 binding energies of H, O and small molecules on Ru, Rh and Ir, derived from measurements, the mean absolute error was 0.33 eV (29% of the mean size) in rev-vdW-DF2, 0.49 (43%) in r²SCAN+rVV10, 0.33 (29%) in optB88-vdW and 0.29 (25%) in RPBE. In rev-vdW-DF2, all of them were too strong. RPBE's error is mostly that of NH₃ and two alkanes, which it binds too weakly or not at all. In rev-vdW-DF2, 7 differences between them of over 0.2 eV (0.61 on average) were 25% off, and 100% had the right sign. So rev-vdW-DF2 missed our pass mark (0.2 eV and 25%, with differences under 50% off and 85% right in sign). Trends between faces are barely tested. No measured case had a halogen, a precursor or a large ligand, or was on Mo or a compound.", "In all 26 whole reactions that were checked against tabulated enthalpies (of metal halides, carbonyls and RuO₄), all four methods put the way from the gaseous precursor to the film too far uphill, by a mean 1.6 to 1.9 eV a molecule (47% to 57% of the mean size). Their spread doesn't show this error, and how it's shared among the steps is unknown.", "A random 75 early fragments were searched again, about three times as hard and from another seed. In rev-vdW-DF2 that found a state over 0.1 eV lower (3% of a mean formation energy) in 6 of them, by at most 0.8 eV. The larger ones among them had had about 50 to 65 starts on PET-MAD, where later ones have 112."], "formation_energy_eV": {"reaction": "Hf(solid) + 2 CH4(g) + 2 NH3(g) → Hf(HN(CH3)2)N* + 3.5 H2(g)", "rev-vdW-DF2": 1.04, "r²SCAN+rVV10": 1.02, "optB88-vdW": 0.71, "RPBE": 2.14, "range": "1.43 eV, 116% of their mean size (0.33 eV without RPBE)", "signs": "agree"}, "in_rev-vdW-DF2": {"bonded": "Hf to 4 Hf and 1 N; N to 1 Hf", "bonds_to_the_slab_Å": {"Hf1–N(s)": [2.17], "Hf1–Hf(s)": [2.99, 3.19, 3.2, 3.28], "N12–Hf(s)": [2.0]}, "own_bonds_Å": {"Hf1–N6": 2.38, "C2–N6": 1.48, "N6–C8": 1.48, "Hf1–N12": 1.88}, "bader_charge_e": -0.33, "bader_charges_e": {"Hf1": 1.12, "C2": 0.29, "N6": -1.04, "C8": 0.29, "N12": -1.44}, "work_function_eV": {"clean": 2.87, "with_it": 2.19}, "d_band_centre_of_the_bonded_atoms_when_clean_eV": 1.44, "largest_move_of_a_slab_atom_Å": 0.34, "wavenumbers_cm-1": "23 38 44 68 98 127 130 175 183 218 223 353 402 586 737 862 938 1000 1052 1095 1188 1228 1388 1396 1416 1437 1447 1448 1456 2911 2913 2997 3000 3031 3033 3345", "structure_Å": "Hf1 0.00 0.00 2.15; C2 1.09 -0.68 5.06; H3 0.63 -1.66 4.83; H4 1.20 -0.57 6.15; H5 2.08 -0.65 4.58; N6 0.24 0.38 4.48; H7 0.69 1.28 4.64; C8 -1.11 0.40 5.11; H9 -1.61 -0.55 4.88; H10 -1.04 0.54 6.20; H11 -1.70 1.21 4.66; N12 -0.84 -1.68 2.16; Hf(s) 2.12 -0.96 -0.05; Hf(s) -1.02 -2.02 0.19; Hf(s) 1.08 2.14 -0.09; Hf(s) -2.04 1.13 -0.05; N(s) 0.02 0.05 -0.02"}, "run_times": ["a search for a fragment's poses with the learned potential PET-MAD (92 atoms): 1,001 s on 16 vCPUs (Intel Xeon).", "relaxations with a learned potential, and not DFT (92 atoms): 45 s on one shared H100.", "rev-vdW-DF2 relaxation of a slab, 6 runs (80 to 92 atoms): 41 to 1,569 s each on 16 vCPUs (AMD EPYC, Intel Xeon).", "rev-vdW-DF2 single point on a slab, with a search for lower electronic states, 3 runs (80 to 92 atoms): 36 to 765 s each on 16 vCPUs (AMD EPYC, Intel Xeon).", "r²SCAN+rVV10 single point on a slab, with a search for lower electronic states, 2 runs (80 to 92 atoms): 315 to 328 s each on 16 vCPUs (AMD EPYC, Intel Xeon).", "optB88-vdW single point on a slab, with a search for lower electronic states, 2 runs (80 to 92 atoms): 76 to 99 s each on 16 vCPUs (AMD EPYC, Intel Xeon).", "RPBE single point on a slab, with a search for lower electronic states, 2 runs (80 to 92 atoms): 65 to 116 s each on 16 vCPUs (AMD EPYC, Intel Xeon).", "rev-vdW-DF2 force constants of an adsorbate by finite differences in the DFT code, 2 runs (92 atoms): 775 to 2,277 s each on 16 vCPUs (AMD EPYC, Intel Xeon)."]}